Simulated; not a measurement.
{"material": "amorphous Sb₃₁Ge₅Te₄₁S₂₃", "family": "selector and phase-change alloys", "design": {"base": "Te", "second": "Sb", "second_percent": 31, "third": "S", "third_percent": 23, "fourth": "Ge", "fourth_percent": 5}, "nominal_atomic_percent": {"Ge": 5.0, "S": 23.0, "Sb": 31.0, "Te": 41.0}, "method": "One cell of this glass, which learned potentials quenched from the melt and DFT then relaxed. One cell's values scatter about the glass's. The melts were cooled under a load, which was chosen to bring six trial glasses near their measured densities. So fast a quench leaves more disorder than a real glass has, and the composition may really crystallise or unmix. VASP then calculated the cells in r²SCAN+rVV10 at one k-point, without spin. A cell counts as relaxed if no force is over 0.15 eV/Å. A learned potential proposes how the ions follow a strain or a field, and directions in which it slides are pinned. That can leave one cell's modulus a fifth too high. The moduli are Voigt's averages, an upper bound. Neighbours are counted within 0.4 Å of the sum of their covalent radii but not across four-membered rings, and their means are over the atoms. The mean bond length averages each kind of bond's median. The formation energy is from the elements' crystals and molecules, whose runs had their own cutoff and k-meshes, with no correction. The electrons' responses are plain r²SCAN's. The spectrum is of independent electrons on a finer mesh, with the empty bands raised by HSE06's shift. Tauc's line is fitted where α is 100,000 to 400,000 per cm. The index is at 1550 nm, from that spectrum alone. The index leaves out the defects' absorption, below the Tauc gap or under 0.25 eV in r²SCAN. A nearly gapless cell's index can be a fifth from the others'.", "check_against_measurements": {"summary": "Against measurements on chalcogenide films and glasses, this method's mean error, and its root-mean-square error in a change, were: density 3% low and 4% (32 cases, and 1 with no value); Young's modulus 14% low and 20% (32 cases); index 7% high and 11% (18 cases); dielectric constant κ 4% high and 24% (8 cases, and 2 with no value); Tauc gap 22% low and 29% (27 cases). Over amorphous materials of all sorts, they were 1% high and 2% for 50 bond lengths, and 1% high and 13% for 53 coordination numbers. Between like materials the Tauc gap did no better than predicting no change. There were too few cases to judge dielectric constant κ. No formation energy or thermal conductivity was compared.", "properties": {"density": {"bar": "met", "least_change_taken_as_resolved": "10%"}, "Young's modulus": {"bar": "missed, with an error in a change of 20%, against a bar of 13% and 44% for predicting no change", "least_change_taken_as_resolved": "22%"}, "refractive index": {"bar": "missed, with an error in a change of 11%, against a bar of 3.5% and 22% for predicting no change", "least_change_taken_as_resolved": "13%"}, "mean bond length": {"bar": "missed, with an error in a change of 2.7% among films, against a bar of 2% and 22% for predicting no change", "least_change_taken_as_resolved": "4%"}, "mean coordination number": {"bar": "missed, with an error in a change of 13% (15% among films), against a bar of 10% and 69% for predicting no change", "least_change_taken_as_resolved": "17%"}}, "failed": {"Tauc gap, between like materials": "an error in a change of 29%, against a bar of 9% and 24% for predicting no change"}}, "atoms_in_the_cell": {"Ge": 5, "S": 22, "Sb": 30, "Te": 40}, "density_g_per_cm3": 5.218, "youngs_modulus_gpa": 25.364, "mean_coordination": 2.577, "mean_bond_length_angstrom": 2.722, "formation_energy_ev_per_atom": -0.067, "static_dielectric_constant": 37.722, "refractive_index": 4.385, "tauc_gap_ev": 0.648, "bulk_modulus_gpa": 17.523, "shear_modulus_gpa": 10.075, "electronic_dielectric_constant": 16.036, "hse06_gap_between_levels_at_gamma_ev": 1.02, "failures": [], "structure_from_the_learned_potential": {"cubic_cell_side_angstrom": 14.445, "positions_angstrom": {"Ge": [[3.175, 5.072, 5.438], [2.07, 3.511, 2.609], [0.114, 1.074, 6.975], [4.587, 9.472, 13.131], [1.285, 1.736, 10.291]], "S": [[1.55, 14.205, 11.183], [2.15, 3.149, 4.81], [4.096, 4.638, 7.463], [9.17, 9.531, 13.542], [7.754, 0.189, 1.089], [1.919, 1.732, 8.12], [3.343, 7.787, 12.284], [3.44, 11.379, 12.955], [4.386, 13.974, 0.71], [6.136, 9.58, 11.499], [1.164, 5.508, 2.217], [1.311, 10.573, 10.47], [12.209, 9.39, 11.754], [10.512, 2.152, 14.068], [5.651, 2.561, 5.613], [8.946, 11.047, 2.544], [9.953, 7.278, 2.151], [2.322, 10.583, 7.122], [4.354, 12.234, 9.565], [0.927, 12.902, 0.111], [0.751, 11.634, 3.447], [0.889, 14.311, 5.349]], "Sb": [[10.792, 0.504, 6.658], [2.676, 5.674, 9.2], [13.837, 13.126, 2.116], [7.714, 3.389, 10.335], [7.805, 11.106, 0.266], [8.359, 0.613, 13.045], [13.846, 10.912, 12.941], [1.399, 8.909, 8.609], [12.959, 8.763, 8.183], [4.69, 13.868, 11.339], [1.947, 12.446, 8.959], [3.228, 6.862, 1.818], [6.806, 0.899, 7.068], [12.696, 5.931, 9.282], [7.335, 9.92, 8.229], [9.311, 4.387, 14.166], [6.165, 1.525, 3.444], [7.974, 5.08, 5.676], [10.657, 11.061, 10.831], [3.079, 1.326, 14.068], [11.581, 7.766, 0.368], [9.931, 1.071, 1.873], [0.599, 4.482, 12.761], [3.039, 11.877, 0.892], [7.939, 7.45, 11.942], [14.156, 12.014, 5.693], [7.234, 11.724, 4.337], [11.428, 5.025, 3.117], [9.994, 8.803, 4.299], [4.404, 8.318, 10.094]], "Te": [[2.896, 8.795, 3.851], [12.297, 4.993, 0.355], [2.995, 3.583, 11.256], [9.066, 3.37, 7.574], [10.368, 6.514, 6.002], [0.366, 4.947, 7.738], [11.637, 12.942, 4.715], [6.416, 7.61, 6.754], [13.82, 8.549, 2.059], [9.982, 5.19, 11.488], [8.883, 3.709, 2.908], [13.473, 2.808, 11.108], [12.44, 11.515, 8.613], [14.331, 6.858, 11.391], [12.166, 10.974, 0.981], [12.417, 13.418, 12.253], [8.391, 0.025, 4.557], [6.269, 6.168, 9.833], [5.36, 1.668, 9.529], [5.659, 9.113, 0.997], [9.084, 13.572, 8.708], [9.771, 1.305, 10.422], [1.506, 7.12, 5.569], [9.515, 8.693, 9.481], [12.819, 2.904, 6.08], [4.367, 13.8, 3.808], [7.07, 8.578, 4.202], [5.034, 5.49, 3.683], [12.839, 0.177, 8.704], [13.073, 9.019, 5.414], [1.117, 8.532, 14.364], [4.938, 13.159, 6.46], [7.217, 12.725, 11.794], [6.477, 6.094, 14.108], [9.152, 11.091, 6.413], [0.824, 1.652, 1.299], [10.426, 13.139, 14.192], [4.284, 3.319, 1.24], [6.727, 3.246, 13.187], [12.863, 2.463, 3.377]]}}, "structure_relaxed_by_dft": {"cubic_cell_side_angstrom": 14.623, "positions_angstrom": {"Ge": [[3.253, 5.137, 5.482], [2.257, 3.412, 2.651], [0.18, 1.257, 6.919], [4.547, 9.586, 13.228], [1.441, 1.964, 10.17]], "S": [[1.854, 0.004, 11.046], [2.257, 3.176, 4.891], [4.148, 4.765, 7.539], [9.227, 9.647, 13.853], [7.775, 0.333, 1.19], [2.003, 2.035, 7.983], [3.334, 7.876, 12.371], [3.29, 11.428, 13.004], [4.307, 13.9, 0.821], [6.117, 9.644, 11.608], [1.389, 5.406, 2.184], [0.9, 11.583, 10.269], [12.146, 9.186, 12.108], [10.567, 2.252, 14.285], [5.815, 2.539, 5.818], [9.03, 11.198, 2.598], [10.03, 7.35, 2.191], [2.477, 10.892, 7.209], [4.491, 12.358, 9.758], [0.781, 13.028, 0.02], [0.722, 11.787, 3.522], [0.867, 0.059, 5.213]], "Sb": [[11.168, 0.375, 6.822], [2.584, 5.871, 9.13], [14.003, 13.226, 2.092], [7.944, 3.403, 10.434], [7.889, 11.367, 0.299], [8.469, 0.587, 13.209], [13.698, 10.853, 13.265], [1.549, 9.601, 9.021], [13.34, 9.137, 8.326], [4.828, 14.047, 11.475], [2.3, 13.036, 8.788], [3.374, 6.866, 1.841], [6.944, 0.888, 7.241], [12.831, 6.357, 9.248], [7.526, 9.908, 8.344], [9.402, 4.476, 14.384], [6.344, 1.503, 3.612], [8.253, 5.169, 5.823], [10.283, 10.64, 11.439], [3.153, 1.164, 14.323], [11.922, 7.988, 0.674], [9.973, 1.164, 1.944], [0.527, 4.588, 12.676], [2.842, 11.858, 0.774], [7.9, 7.341, 12.027], [14.418, 12.399, 5.778], [7.379, 11.892, 4.429], [11.635, 5.14, 3.091], [10.088, 8.868, 4.258], [4.444, 8.309, 10.194]], "Te": [[3.035, 8.841, 3.856], [12.378, 5.132, 0.312], [3.029, 3.839, 11.223], [9.323, 3.411, 7.72], [10.627, 6.659, 6.052], [0.239, 5.083, 7.724], [11.788, 13.03, 4.836], [6.547, 7.674, 6.81], [14.019, 8.163, 2.565], [10.058, 5.263, 11.656], [9.014, 3.835, 2.997], [13.721, 2.808, 10.988], [11.886, 11.434, 9.009], [14.59, 7.013, 11.375], [12.197, 11.155, 1.08], [12.012, 13.162, 12.188], [8.616, 14.616, 4.702], [6.295, 6.082, 9.968], [5.459, 1.677, 9.706], [5.561, 9.394, 0.95], [9.434, 13.683, 8.881], [10.022, 1.245, 10.599], [1.632, 7.234, 5.647], [9.551, 8.378, 9.563], [12.985, 3.036, 6.079], [4.513, 13.95, 3.886], [7.182, 8.623, 4.255], [5.138, 5.454, 3.695], [13.412, 14.503, 8.598], [13.361, 9.299, 5.578], [0.776, 8.573, 0.176], [5.082, 13.327, 6.539], [7.377, 12.856, 11.908], [6.366, 6.034, 14.199], [9.307, 11.167, 6.532], [0.893, 1.619, 1.357], [10.363, 13.401, 14.434], [4.491, 3.075, 1.341], [6.794, 3.357, 13.348], [13.06, 2.573, 3.359]]}}, "run_times": ["melt and quench on a learned NEP in LAMMPS, and an anneal on PET-MAD-S 1.6, 6 runs (97 to 103 atoms): 1,047 to 1,286 s each on 4 vCPUs (AMD EPYC).", "r²SCAN+rVV10 relaxation in VASP, 6 runs (97 to 103 atoms): 857 to 3,002 s each on 16 vCPUs (AMD EPYC, Intel Xeon).", "r²SCAN response to a field in VASP, 3 runs (97 to 103 atoms): 3,262 to 5,813 s each on 16 vCPUs (AMD EPYC, Intel Xeon).", "r²SCAN+rVV10 force constants in VASP, 3 runs (97 to 103 atoms): 706 to 982 s each on 16 vCPUs (AMD EPYC).", "r²SCAN+rVV10 elastic constants in VASP, 6 runs (97 to 103 atoms): 1,009 to 2,433 s each on 16 vCPUs (AMD EPYC, Intel Xeon).", "HSE06 levels in VASP, 4 runs (97 to 103 atoms): 150 to 247 s each on 16 vCPUs (AMD EPYC, Intel Xeon).", "r²SCAN optical spectrum in VASP, 4 runs (97 to 103 atoms): 790 to 1,033 s each on 16 vCPUs (AMD EPYC).", "r²SCAN response to a field in VASP, with no result: 9,114 s on 16 vCPUs (AMD EPYC)."]}